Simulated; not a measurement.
{"formula": "Ba2Ca(HPO4)2(H2PO4)2", "space_group": "P2_1/c", "property": "effective masses", "method": {"name": "r²SCAN without spin–orbit coupling or phonons, as the bare bands' conductivity masses, averaged over each edge's carriers at 300 K", "program": "The DFT code and BoltzTraP2 26.3.1", "known_error": "We have no test on bands as narrow as its holes', whose masses depend strongly on the functional, and whose real carriers often hop as small polarons, while in our tests the electrons' masses of 12 semiconductors were 8% off HSE06's."}, "notes": ["A carrier's mass is the harmonic mean over directions.", "The distance to the next band is the least at one k-point, among the states within 0.1 eV of the edge.", "Values are capped at 50 mₑ. A heavier mass is only rough, and the interpolation's noise can make it far too light.", "Coordinates of k are in the reciprocal axes of the conventional cell.", "The remaining notes are on the crystal's structure and ground state.", "The gap in r²SCAN is typically 20 to 30% too narrow, by our tests."], "structure": {"cell": {"a": 5.496, "b": 10.204, "c": 12.369, "beta": 100.5}, "sites": [["Ba", "4e", 0.1383, 0.1552, 0.3227], ["Ca", "2a", 0, 0, 0], ["H", "4e", 0.2964, 0.5344, 0.0645], ["H", "4e", 0.3847, 0.6737, 0.757], ["H", "4e", 0.4367, 0.1844, 0.063], ["P", "4e", 0.2361, 0.6943, 0.9457], ["P", "4e", 0.414, 0.0071, 0.7984], ["O", "4e", 0.0749, 0.7278, 0.5087], ["O", "4e", 0.1613, 0.6941, 0.822], ["O", "4e", 0.1812, 0.0078, 0.8476], ["O", "4e", 0.2425, 0.5458, 0.9818], ["O", "4e", 0.3614, 0.0562, 0.1279], ["O", "4e", 0.374, 0.5604, 0.1861], ["O", "4e", 0.4732, 0.1578, 0.782], ["O", "4e", 0.4828, 0.2378, 0.5209]], "relaxed_in": "r²SCAN", "starting_structure": "a measured one from the Crystallography Open Database"}, "values": {"electron_mass_mₑ": 0.5, "electron_masses_by_direction_mₑ": {"along b": 0.48, "at 3° from [10−1]": 0.49, "at 25° from the normal to the bc plane": 0.53}, "electron_density_of_states_mass_mₑ": 0.49, "effective_density_of_conduction_states_at_300_K_per_cm3": 8.7e+18, "conduction_bottom_at": "Γ", "distance_to_the_next_conduction_band_eV": 0.84, "hole_mass_mₑ": 15, "hole_masses_by_direction_mₑ": {"at 2° from a": 6.0, "at 2° from the normal to the ab plane": 44, "along b": "over 50"}, "hole_density_of_states_mass_mₑ": 16, "effective_density_of_valence_states_at_300_K_per_cm3": 1.6e+21, "valence_top_at": "zone-boundary point k = (0, 0.5, 0)", "distance_to_the_next_valence_band_eV": 0.0}, "ground_state": {"method": "r²SCAN", "program": "dft", "energy_above_hull_meV_per_atom": 0, "magnetic_order": "none"}, "notes_on_the_results": {"notes": ["The valence band comes within 0.02 eV of its top at Γ too.", "Holes, whose edge lies at the zone-boundary point k = (0, 0.5, 0): 5.96 mₑ at 2° from a, 43.6 at 2° from the normal to the ab plane and 170 along b, with a harmonic mean of 15.2. Their band comes within 0.02 eV of that edge at Γ, where the gap counts as direct. Their density-of-states mass, with all bands and valleys, is 15.7 mₑ. Two bands meet at the edge, to within 5 meV."]}, "run_times": {"this_property": ["r²SCAN single point with band energies, 7 runs (58 atoms, 16 k-points): from 10 s (bands at 1 k-point) to 98 s (bands at 320 k-points) on 16 vCPUs (AMD EPYC), summing to 5.4 min.", "BoltzTraP2, band interpolation and Boltzmann transport (58 atoms, 14 bands, 328 irreducible k-points): 10 s on 4 vCPUs (AMD EPYC).", "Together these used 87 vCPU-minutes."]}}